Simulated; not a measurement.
{"formula": "La2Ag4ZnAl3", "space_group": "P-4m2", "property": "orbital make-up of the electronic states", "method": {"name": "r²SCAN, with Löwdin's projections of the states", "program": "our DFT code", "known_error": "In our tests on 61 crystals, our DFT code and VASP agreed within 0.05 eV on a centre and 1 point on a share nine times in ten, but another choice of orbitals often changes a share by 10 to 60% of itself, and typically moves a centre by 0.1 eV, or by 0.3 for an early metal's d and 0.7 for a metal's p."}, "notes": ["Our DFT code projects the states on free atoms' orbitals, made orthogonal by Löwdin's method, and our own script averages over energy, so counts and shares are approximate.", "A shell's centre is the mean energy of the middle 80% of its filled states, over all its element's atoms, and its marks are the means around their 10% and 90% points. Its count includes its share of the bonds, so a formally empty shell has one too.", "In our tests against measurement (in arXiv:1505.05245 and arXiv:2007.11150), r²SCAN put the d states of Zn and Cd 1.6 to 3.2 eV too high.", "Energies are from the Fermi level, and states are counted down to −12 eV, or −17 for La 5d, Zn 3d and Al 3p. A shell may have gaps between its marks, so its centre is a mean and needn't be a level. Weight in a distant band can pull a mark far out, and the centre too.", "Densities of states are of both spins, and are converged to about 5%, except beside narrow peaks and in dips. Those at the Fermi level are averaged over about 0.1 eV, so beside a steep edge they take in its tail.", "The rest of the states lies in shells that aren't named, such as most elements' outer s, or in no orbital, as between the atoms. Most metals' empty p shells aren't projected on, so their neighbours' counts and shares take in part of that weight.", "The d shell of La is wide enough to take in part of the neighbours' states, so its weight in the filled states and at the Fermi level can be too high.", "The f shell of La is empty in the free atom, so its count is mixed in from other states, and its weight in the filled states and at the Fermi level depends much on the projection."], "values": {"filled_shells": {"La 5d": {"electrons_per_atom": 2.2, "centre_eV": -1.92, "lower_mark_eV": -6.0, "upper_mark_eV": -0.2}, "La 4f": {"electrons_per_atom": 0.1, "centre_eV": -1.53, "lower_mark_eV": -5.5, "upper_mark_eV": -0.2}, "Ag 4d": {"electrons_per_atom": 9.7, "centre_eV": -5.37, "lower_mark_eV": -6.2, "upper_mark_eV": -4.5}, "Zn 3d": {"electrons_per_atom": 10.0, "centre_eV": -7.36, "lower_mark_eV": -7.5, "upper_mark_eV": -6.6}, "Al 3p": {"electrons_per_atom": 2.5, "centre_eV": -2.19, "lower_mark_eV": -5.8, "upper_mark_eV": -0.3}}, "states_at_the_fermi_level_per_eV_per_atom": 0.71, "mean_states_per_eV_per_atom_in_ranges_from_the_fermi_level": {"−1.5 to 0 eV": 0.55, "−0.3 to 0 eV": 0.71, "0 to 0.3 eV": 0.61, "0 to 1.5 eV": 0.42}, "shares_at_the_fermi_level_percent": {"La 5d": 42, "Al 3p": 33, "Ag 4d": 5, "La 4f": 3, "the rest": 18}, "states_at_the_fermi_level_per_eV_per_atom_of_its_element": {"La 5d": 1.49, "La 4f": 0.1, "Ag 4d": 0.086, "Zn 3d": 0.01, "Al 3p": 0.78}}, "structure": {"cell": {"a": 4.504, "c": 10.509}, "sites": [["La", "2g", 0, 0.5, 0.251], ["Ag", "1a", 0, 0, 0], ["Ag", "1b", 0.5, 0.5, 0], ["Ag", "2g", 0, 0.5, 0.6273], ["Zn", "1c", 0.5, 0.5, 0.5], ["Al", "1d", 0, 0, 0.5], ["Al", "2g", 0, 0.5, 0.8696]], "relaxed_in": "r²SCAN", "starting_structure": "a calculated one from the Alexandria database"}, "ground_state": {"method": "r²SCAN", "program": "our DFT code", "energy_above_hull_meV_per_atom": 51, "magnetic_order": "none"}, "notes_on_the_results": {"notes": ["Within 1.5 eV of the Fermi level the density of states, per eV and atom and averaged over about 0.1 eV, is highest (0.72) at +0.05 eV. It stays above half of that from −1.28 to +0.93 eV. Within 1.5 eV of the Fermi level it is lowest (0.32) at the upper end of that range."]}, "run_times": {"this_property": ["Our DFT code, r²SCAN single point with density of states (10 atoms, 256 k-points, 1,575-point k-mesh for the density of states): 31 s on 16 vCPUs (AMD EPYC)."]}}